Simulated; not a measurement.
{"formula": "Cs2PtTeSe", "space_group": "Imm2", "property": "refractive index and optical absorption", "method": {"name": "r²SCAN+rVV10 by independent particles, moved to HSE06's gap, without excitons, local fields, phonons or spin–orbit coupling", "program": "dft", "known_error": "In our tests on 54 crystals with direct gaps over 1.2 eV, it missed the refractive index measured below the gap by 3% on average, while Abbe numbers were about a quarter too high, and absorption near the edge was often only half the measured."}, "notes": ["If p, d or f levels of Pt and Te form a band edge, spin–orbit coupling mixes them, which can brighten a weak or forbidden transition, though not one that parity forbids, and can shrink the spread between polarisations.", "The onsets share the error of HSE06's gap. In our tests on nine compounds of Pd, Pt or Ir without moments, none an oxide, fluoride or chloride, HSE06 missed the measured gap by 0.3 eV on average, either way.", "Coordinates of k are in the reciprocal axes of the conventional cell.", "The remaining notes are on the crystal's structure and ground state.", "Without spin–orbit coupling, a narrow gap in r²SCAN+rVV10 of a compound of Sb, Te, Hg or Tl can be too wide as well as too narrow."], "caution": "Some of these results are doubtful; see the notes after them.", "values": {"refractive_index_at_long_wavelengths": 2.45, "electronic_permittivity": 6.02, "refractive_index_at_589_nm": 2.72, "refractive_index_at_589_nm_by_polarisation": {"along a": 3.18, "along b": 2.24, "along c": 2.67}, "birefringence_at_long_wavelengths": 0.631, "birefringence_at_589_nm": 0.943, "abbe_number": null, "onset_of_direct_absorption_at_1_per_μm_eV": 2.53, "onset_above_band_gap_eV": 0.66, "onset_of_direct_absorption_at_10_per_μm_eV": 2.97, "direct_absorption_at_589_nm_per_μm": 0, "efficiency_of_an_ideal_solar_cell_0.5_μm_thick_by_direct_absorption_percent": 8.7}, "structure": {"cell": {"a": 3.926, "b": 10.944, "c": 8.034}, "sites": [["Cs", "4d", 0, 0.196, 0], ["Pt", "2a", 0, 0, 0.474], ["Te", "2b", 0, 0.5, 0.1912], ["Se", "2b", 0, 0.5, 0.7754]], "relaxed_in": "r²SCAN+rVV10", "starting_structure": "a calculated one from the Open Quantum Materials Database"}, "ground_state": {"method": "r²SCAN+rVV10", "program": "dft", "energy_above_hull_meV_per_atom": 15, "magnetic_order": "none"}, "notes_on_the_results": {"notes": ["Every transition is moved up by 0.70 eV, which makes the least direct gap 2.42 eV, as in HSE06. The band gap in HSE06 is 1.87 eV, and without phonons nothing is absorbed between the two.", "The transition across r²SCAN+rVV10's least direct gap, at the zone-boundary point k = (0.5, 0.5, 0.5), is weak: its Kane energy 2|p|²/m is 0.03 eV, as a mean over polarisations (0.10 along a, 0.00 along b and 0.00 along c). The first transition at that point whose mean Kane energy is 1 eV or more lies 1.40 eV higher.", "Some polarisation reaches 1 per μm at 2.46 eV, and at 2.55 eV all of them do, a spread of 0.09 eV. By axis, it is first reached at 2.46 eV along a, 2.55 eV along b and 2.54 eV along c.", "Up to 9 eV, the mean ε₂, smoothed by 0.1 eV, has peaks of 6.5 at 3.1 eV, 9.1 at 3.5 eV, 5.5 at 4.4 eV and 7.9 at 5.4 eV.", "The mean index rises by 0.3779 from 656 to 486 nm, for an Abbe number of 4.6, which doesn't count, since the crystal absorbs at or near those wavelengths.", "Sunlight (AM1.5G) offers 17.7 mA/cm² above the band gap of 1.87 eV, of which a film 500 nm thick on a mirror, with no reflection at its front, absorbs 6.2 by direct transitions. With only the radiative loss of a perfect absorber with that gap, a film's efficiency would be 8.7%. With so indirect a gap a real film also absorbs with a phonon's help, as silicon does, and could be far more efficient.", "Spin–orbit coupling, which is left out, narrows the least direct gap by 0.08 eV, and may move the onsets by as much."]}, "run_times": {"this_property": ["HSE06 single point with band energies (5 atoms, 128 k-points, bands at 4 k-points): 28 s on 16 vCPUs (Intel Xeon).", "r²SCAN+rVV10 single point with independent-particle optics (5 atoms, 96 k-points, 48-point k-mesh for the optics, 70 bands, k·p interpolation between the k-points): 35 s on 4 vCPUs (AMD EPYC).", "r²SCAN+rVV10 single point with independent-particle optics (5 atoms, 96 k-points, 1 k-point for the optics, 16 empty bands): 20 s on 4 vCPUs (AMD EPYC).", "Together these used 11 vCPU-minutes."]}}